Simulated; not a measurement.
{"formula": "C3H8CoN2O6", "space_group": "P2_12_12_1", "property": "Bader charges", "method": {"name": "r²SCAN+U+rVV10 (U = 2.3 eV on Co), with Bader's analysis of the density", "program": "our DFT code", "known_error": "In our tests on over 100 crystals, our DFT code's and VASP's mean charges of an element differed by 0.01 e in the median, and by about 0.3 e at most, in perchlorates, where our DFT code's match a calculation with all the electrons."}, "notes": ["Sites are numbered by element in the order of the structure's list, and are given only where an element's atoms differ by 0.05 e or more.", "A Bader charge is not an oxidation state: in a salt it's usually smaller, and in an alloy it also counts how the atoms share the space.", "Our own script averages the atoms' charges, and gives any maximum of the density on a bond between two like atoms of a non-metal or metalloid to those atoms.", "The remaining notes are on the crystal's structure and ground state.", "In our tests on oxides, the gap in r²SCAN with a U missed measured ones by 0.5 eV on average, and was about as often too wide as too narrow.", "r²SCAN+U+rVV10 can choose the wrong magnetic order, or give one to a crystal that really has none."], "structure": {"cell": {"a": 7.223, "b": 7.933, "c": 13.816}, "sites": [["N", "4a", 0.1877, 0.2129, 0.4609], ["N", "4a", 0.2313, 0.6843, 0.0363], ["H", "4a", 0.0081, 0.9901, 0.7827], ["H", "4a", -0.0012, 0.3295, 0.0089], ["H", "4a", 0.0222, 0.9203, 0.1932], ["H", "4a", 0.087, 0.689, 0.0388], ["H", "4a", 0.2461, 0.0957, 0.4639], ["H", "4a", 0.2333, 0.2651, 0.3978], ["H", "4a", 0.2134, 0.2799, 0.6025], ["H", "4a", 0.226, 0.4379, 0.5205], ["Co", "4a", 0.2384, 0.2835, 0.836], ["C", "4a", 0.0002, 0.9791, 0.265], ["C", "4a", 0.0098, 0.0596, 0.7138], ["C", "4a", 0.0126, 0.6936, 0.5057], ["O", "4a", 0.0755, 0.4989, 0.8572], ["O", "4a", 0.0835, 0.1303, 0.9281], ["O", "4a", 0.0892, 0.9228, 0.3358], ["O", "4a", 0.0975, 0.1971, 0.7114], ["O", "4a", 0.1123, 0.5989, 0.2287], ["O", "4a", 0.123, 0.6089, 0.4542]], "relaxed_in": "r²SCAN+U+rVV10 (U = 2.3 eV on Co)", "starting_structure": "a measured one from the Crystallography Open Database"}, "values": {"mean_charges_e": {"N": -0.78, "H": 0.33, "Co": 1.47, "C": 1.7, "O": -1.28}, "charges_of_unlike_sites_e": {"N1": -0.73, "N2": -0.83, "H1": 0.1, "H2": 0.1, "H3": 0.05, "H4": 0.5, "H5": 0.45, "H6": 0.42, "H7": 0.52, "H8": 0.52}, "mean_basin_volumes_Å3": {"N": 13.8, "H": 4.3, "Co": 9.2, "C": 6.4, "O": 15.7}}, "ground_state": {"method": "r²SCAN+U+rVV10", "program": "our DFT code", "energy_above_hull_meV_per_atom": 172, "magnetic_order": "antiferromagnetic"}, "notes_on_the_results": {"notes": ["The basins leave out 7% of the cell, where the density is under 0.001 electrons per bohr³."]}, "run_times": {"this_property": ["Our DFT code, r²SCAN+U+rVV10 single point with Bader charges (80 atoms, 48 k-points, spin-polarised): 3.6 min on 16 vCPUs (AMD EPYC)."]}}